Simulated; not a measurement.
{"formula": "Ba3(BO3)P", "space_group": "P6_3/mmc", "property": "relaxed structure and formation energy", "method": {"name": "r²SCAN", "program": "dft", "known_error": "On oxides and halides in our tests, it missed measured formation enthalpies by 0.07 eV per atom and volumes by 1% on average. Its competing phases and elements may have used one too. Put on one zero, their energies agreed within 0.13 meV per atom in nine of ten, but about one magnetic run in fifty ended in another state."}, "notes": ["A learned potential took the relaxation's first steps, and DFT finished it. No distortion of lower symmetry was looked for, except any that an order of spins or orbitals brings, so the crystal may be unstable against one.", "The hull is built from a list of measured and predicted phases of these elements, in the same method. Most of those were relaxed by a learned potential and then loosely by DFT, which in a few left the potential's cell as it was.", "A label such as Ba1 counts that element's sites, in the structure's order.", "Our list of phases has no other structure of this formula, so none was compared.", "The gap in r²SCAN is typically 20 to 30% too narrow, by our tests."], "values": {"formation_energy_eV_per_atom": -2.503, "energy_above_hull_meV_per_atom": 0, "cohesive_energy_eV_per_atom": 5.53, "band_gap_eV": 1.76, "gap_is_direct": false, "least_direct_gap_eV": 2.02, "density_g_per_cm3": 4.65, "volume_Å3_per_atom": 22.41, "magnetic_order": "none", "dimensions_of_bonding": 3, "is_polar": false, "nearest_neighbours_Å": {"B–O": 1.39, "Ba–O": 2.73, "Ba–P": 3.4}, "neighbours": {"Ba1": "6 O at 2.76 Å and 2 P at 3.40 Å [BaO₆P₂ hexagonal bipyramid]", "Ba2": "3 O at 2.73 Å and 3 P at 3.46 Å", "B": "3 O at 1.39 Å", "P": "8 Ba (2 at 3.40 and 6 at 3.46 Å)", "O": "1 B at 1.39 Å and 4 Ba (2 at 2.73 and 2 at 2.76 Å)"}, "shortest_distances_of_other_pairs_Å": {"Ba–B": 3.18, "Ba–Ba": 3.79}, "lowest_mixture_of_other_formulas": [{"formula": "Ba3(BO3)2", "space_group": "C2/c", "share_of_atoms": 0.688, "formation_energy_eV_per_atom": -3.026, "structure_is_from": "our own calculations"}, {"formula": "Ba3P2", "space_group": "I-42d", "share_of_atoms": 0.312, "formation_energy_eV_per_atom": -1.243, "structure_is_from": "the Materials Project"}], "energy_above_that_mixture_meV_per_atom": -34}, "measured": ["Measured at an unlisted temperature: a = 5.502 Å and c = 13.506 Å (Zeitschrift für Kristallographie 210, 449, 1995; COD 8103476). The relaxed volume is 1.3% larger. In the measured cell, the relaxed fractional coordinates put every atom within 0.02 Å of its measured place.", "Measured: volume 22.13 Å³/atom (diffraction)."], "structure": {"cell": {"a": 5.515, "c": 13.615}, "sites": [["Ba", "2b", 0, 0, 0.25], ["Ba", "4f", "1/3", "2/3", 0.5989], ["B", "2c", "1/3", "2/3", 0.25], ["P", "2a", 0, 0, 0], ["O", "6h", 0.4785, 0.957, 0.25]], "relaxed_in": "r²SCAN", "before_relaxation": {"source": "a measured one from the Crystallography Open Database", "space_group": "P6_3/mmc", "cell": {"a": 5.502, "c": 13.506}, "sites": [["Ba", "2b", 0, 0, 0.25], ["Ba", "4f", "1/3", "2/3", 0.5977], ["B", "2c", "1/3", "2/3", 0.25], ["P", "2a", 0, 0, 0], ["O", "6h", 0.4802, 0.9604, 0.25]]}}, "notes_on_the_results": {"notes": ["Through its 2 P and 6 O, Ba1 shares faces with 6 Ba, edges with 3 B, and corners with 14 Ba. Through its 3 P and 3 O, Ba2 shares faces with 4 Ba, edges with 3 Ba, and corners with 12 Ba (Ba–P–Ba 106 to 180°) and 3 B. Through its 3 O, B shares edges with 3 Ba, and corners with 6 Ba.", "The formation energy is relative to bcc Ba, α-rhombohedral B, black P (measured enthalpies usually start from red P or else from white P, which lies higher) and O₂ molecules.", "The relaxed crystal is itself among the listed phases, one from the Materials Project, and the Materials Project or the COD lists a sample in its space group.", "No moments survive from a start with parallel spins.", "The band gap is indirect, from K to Γ. The least direct gap lies at M."]}, "run_times": {"relaxation_and_ground_state": ["r²SCAN single point, 2 runs (16 atoms): 7 s (147 k-points) and 8 s (32 k-points, spin-polarised) on 4 vCPUs (AMD EPYC).", "r²SCAN relaxation (16 atoms, 32 k-points, 4 steps): 7 s on 4 vCPUs (AMD EPYC).", "r²SCAN single point with band energies (16 atoms, 32 k-points, bands at 39 k-points): 8 s on 16 vCPUs (AMD EPYC).", "r²SCAN single point with band energies (16 atoms, 32 k-points, bands at 18 k-points): 14 s on 4 vCPUs (AMD EPYC).", "Together these used 4.5 vCPU-minutes."]}}